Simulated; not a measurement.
{"formula": "Cu2ZnGeTe4", "space_group": "I-42m", "property": "dilute substitutional solute", "of": {"solute": "Mn"}, "method": {"name": "r²SCAN+rVV10 supercell, relaxed in a fixed cell and corrected for its strain", "program": "dft", "known_error": "In pure non-magnetic metals, plain r²SCAN missed 22 measured heats of solution by 0.13 eV on average and up to 0.5, 32 changes of volume by 0.6 Å³ and up to 3.8, with transition metals' the worst, and 18 bindings with a vacancy by 0.07 eV and up to 0.2, and all three heats at saturation were 0.3 to 0.7 eV too high; no compound was checked."}, "notes": ["One atom of Mn took the place of one of Zn or Ge or Cu or Te in a supercell of 48 atoms that repeats every 11.2 Å, and the atoms were relaxed in the fixed cell. Each of four unlike sites was calculated.", "The values leave out spin–orbit coupling.", "The remaining notes are on the crystal's structure and ground state.", "r²SCAN+rVV10 puts Cu's and Ag's filled d levels too high, so such a compound's gap is typically 0.6 to 1.1 eV too narrow, and can close."], "caution": "Some of these results are doubtful; see the notes after them.", "values": {"replaces": "Zn", "heat_of_solution_from_its_element_eV": -1.02, "chemical_potential_of_the_replaced_atom_for_that_heat_from_its_element_eV": -1.07, "heat_of_solution_at_saturation_eV": 0.11, "change_of_volume_Å3_per_solute_atom": 4.7, "solute_moment_μB": 4.3}, "structure": {"cell": {"a": 5.994, "c": 11.917}, "sites": [["Cu", "4d", 0, 0.5, 0.25], ["Zn", "2a", 0, 0, 0], ["Ge", "2b", 0, 0, 0.5], ["Te", "8i", 0.2487, 0.2487, 0.3674]], "relaxed_in": "r²SCAN+rVV10", "starting_structure": "a calculated one from the Materials Project"}, "ground_state": {"method": "r²SCAN+rVV10", "program": "dft", "energy_above_hull_meV_per_atom": 14, "magnetic_order": "none"}, "notes_on_the_results": {"notes": ["Its heat of solution on Zn is −1.02 eV, counted from antiferromagnetic δ-Mn (space group Im-3m, lower in r²SCAN+rVV10 than its usual form), so dissolving it gives off heat. That is for the growth of the host that favours the solute most, with a chemical potential, counted from the element at 0 K, of −1.07 eV for Zn, in equilibrium with elemental Te and solid ZnTe from the Materials Project. The heat would be −0.69 eV on Ge, −0.38 eV on Cu and 2.55 eV on Te, in the growth that favours each. So those differences needn't be site preferences. The Mn prefers the site of Zn to that of Ge by 0.33 eV where the host is grown poorest in Zn or Ge or Cu or Te. At saturation the heat on Zn is 0.11 eV, with chemical potentials, counted from the elements at 0 K, of −1.00 eV for Mn and −0.93 eV for Zn, in equilibrium with solid ZnTe from the Materials Project and solid MnTe from our own calculations. That heat depends on how stable solid MnTe really is, for which only a predicted structure was used. The higher the heat at saturation, the less dissolves.", "With the Mn on Zn, relaxing moves the nearest atoms: 4 Te by 0.05 Å outwards. The Mn stays on the site, and as nearest neighbours has 4 Te at 2.70 Å. By the cell's stress and the host's bulk modulus, each atom of Mn would swell the crystal by 4.7 Å³, or 18% of a mean atom's volume. The Mn has a moment of 4.29 μB. A real solute's may fluctuate or be screened, which this calculation can't show, and its size and heat depend on it. The cell has a net moment of 4.95 μB, along the solute's.", "On Ge the Mn would change the volume by −1.0 Å³, has a moment of 4.18 μB, and has 4 Te at 2.66 Å. On Cu it would change the volume by +17.1 Å³, has a moment of 4.22 μB, and has 4 Te at 2.67 Å. On Te it would change the volume by −10.9 Å³, ends 0.79 Å off the site, has a moment of 4.27 μB, and has 2 Cu at 2.52 to 2.55 Å, 1 Ge at 2.62 Å and 1 Zn at 2.66 Å.", "No site between the atoms was calculated. Each cell was relaxed again after the Mn had been pushed 0.3 Å off its place, so that no symmetry could hold it. That gained no more than 0.02 eV. A lower form may still have been missed. Zero-point motion and the entropy of vibrations are left out.", "Only the neutral solute was calculated. The host's bands only touch or overlap slightly, so the real crystal may have a gap, and a charged solute may then cost less."]}, "run_times": {"this_property": ["Choice of a supercell: 3 s on 16 vCPUs (AMD EPYC).", "r²SCAN+rVV10 single point (8 atoms, 840 k-points): 34 s on 16 vCPUs (AMD EPYC).", "r²SCAN+rVV10 single point, 10 runs: from 42 s (8 atoms, 840 k-points) to 12 min (48 atoms, 140 k-points, spin-polarised) on 16 vCPUs (AMD EPYC), summing to 53 min.", "r²SCAN+rVV10 relaxation in a fixed cell, 16 runs (48 atoms, 12 k-points): from 48 s (4 steps) to 3.1 min (spin-polarised, 7 steps) on 16 vCPUs (AMD EPYC), summing to 27 min.", "Together these used 22 vCPU-hours.", "Its runs, timed or not, include those on the perfect crystal, but not any shared ones behind its elements' energies and its competing phases."]}}